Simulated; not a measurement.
{"formula": "TlInTe2", "space_group": "I4/mcm", "property": "the band gap in LAK, TASK, mTASK or HLE17, semilocal stand-ins for a hybrid", "method": {"name": "a meta-GGA made for gaps, starting from the crystal as relaxed in r²SCAN+rVV10", "program": "VASP 6.6.1", "settings": {"functional": "mTASK"}, "run_in": "mTASK", "in_general": "Each meta-GGA is self-consistent on the ground state's structure and magnetic order, without spin–orbit coupling. In our tests against measured gaps, mean errors for s–p semiconductors and wide-gap insulators were: TASK +0.1 and −0.5 eV, mTASK +0.4 and +0.5, LAK −0.2 and −2.4, HLE17 −0.3 and −1.7, and r²SCAN −0.6 and −2.5. All were low for oxides with empty d shells, and TASK averaged −0.7 in oxides and fluorides. VASP gives the levels, and our own scripts find the band edges. Any check in GPAW calls Libxc through a wrapper of our own for LAK and HLE17, and makes some of its PAW files afresh.", "caveats": ["With Tl, Pb or Bi, mTASK's gaps lay 1.0 eV over the measured ones on average in our six tests, partly for want of spin–orbit coupling."]}, "notes": ["With Tl, Pb or Bi, mTASK's gaps lay 1.0 eV over the measured ones on average in our six tests, partly for want of spin–orbit coupling."], "values": {"band_gap_in_mTASK_in_eV": 1.47, "excess_of_the_least_direct_gap_over_the_band_gap_in_mTASK_in_eV": 0.3}, "structure": {"cell": {"a": 8.525, "c": 7.22}, "sites": [["Tl", "4a", 0, 0, 0.25], ["In", "4b", 0, 0.5, 0.25], ["Te", "8h", 0.1803, 0.6803, 0]], "relaxed_in": "r²SCAN+rVV10", "starting_structure": "a measured one from the Crystallography Open Database"}, "notes_on_the_results": {"notes": ["Band gap in mTASK, by VASP, on the structure that r²SCAN+rVV10 gave: 1.47 eV, indirect, from the zone-boundary point k = (1, 0, 0) to a point near k = (0.5, 0.5, 0.25). The least direct gap is 1.78 eV, at a point near k = (1, 0, 0.12). Here k is in the reciprocal axes of the conventional cell.", "Band gap in r²SCAN+rVV10 itself, by our DFT code in the ground state: 0.71 eV, indirect, from the zone-boundary point k = (1, 0, 0) to a point near k = (0.5, 0.5, 0.26)."]}, "run_times": {"this_calculation": ["VASP, mTASK ground state and band-edge search (8 atoms, 4×4×4 k-mesh): 6.6 min on 16 vCPUs (Intel Xeon)."]}}